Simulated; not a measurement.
{"formula": "Ca2Pt7GaAs3", "space_group": "I-4m2", "property": "orbital make-up of the electronic states", "method": {"name": "r²SCAN, with Löwdin's projections of the states", "program": "our DFT code", "known_error": "In our tests on 61 crystals, our DFT code and VASP agreed within 0.05 eV on a centre and 1 point on a share nine times in ten, but another choice of orbitals often changes a share by 10 to 60% of itself, and typically moves a centre by 0.1 eV, or by 0.3 for an early metal's d and 0.7 for a metal's p."}, "notes": ["Our DFT code projects the states on free atoms' orbitals, made orthogonal by Löwdin's method, and our own script averages over energy, so counts and shares are approximate.", "A shell's centre is the mean energy of the middle 80% of its filled states, over all its element's atoms, and its marks are the means around their 10% and 90% points. Its count includes its share of the bonds, so a formally empty shell has one too.", "Energies are from the Fermi level, and states are counted down to −12 eV, or −17 for Ga 4s, Ga 4p, As 4s and As 4p. A shell may have gaps between its marks, so its centre is a mean and needn't be a level. Weight in a distant band can pull a mark far out, and the centre too.", "Densities of states are of both spins, and are converged to about 5%, except beside narrow peaks and in dips. Those at the Fermi level are averaged over about 0.1 eV, so beside a steep edge they take in its tail.", "The rest of the states lies in shells that aren't named, such as most elements' outer s, or in no orbital, as between the atoms. Most metals' empty p shells aren't projected on, so their neighbours' counts and shares take in part of that weight.", "The empty d shell of Ca is projected on for the shares, and not for the counts.", "The d shell of Ca is wide enough to take in part of the neighbours' states, so its weight at the Fermi level can be too high.", "These states are calculated without spin–orbit coupling, which would split Pt 5d."], "values": {"filled_shells": {"Pt 5d": {"electrons_per_atom": 9.0, "centre_eV": -3.64, "lower_mark_eV": -6.0, "upper_mark_eV": -1.6}, "Ga 4s": {"electrons_per_atom": 1.3, "centre_eV": -7.29, "lower_mark_eV": -9.5, "upper_mark_eV": -1.3}, "Ga 4p": {"electrons_per_atom": 2.2, "centre_eV": -4.92, "lower_mark_eV": -7.7, "upper_mark_eV": -1.7}, "As 4s": {"electrons_per_atom": 1.6, "centre_eV": -12.3, "lower_mark_eV": -13.3, "upper_mark_eV": -5.5}, "As 4p": {"electrons_per_atom": 3.8, "centre_eV": -4.57, "lower_mark_eV": -7.1, "upper_mark_eV": -0.8}}, "states_at_the_fermi_level_per_eV_per_atom": 0.33, "mean_states_per_eV_per_atom_in_ranges_from_the_fermi_level": {"−1.5 to 0 eV": 0.47, "−0.3 to 0 eV": 0.36, "0 to 0.3 eV": 0.3, "0 to 1.5 eV": 0.36}, "shares_at_the_fermi_level_percent": {"Pt 5d": 56, "As 4p": 24, "Ca 3d": 7, "As 4s": 2, "Ga 4p": 2, "Ga 4s": 1, "the rest": 8}, "states_at_the_fermi_level_per_eV_per_atom_of_its_element": {"Ca 3d": 0.14, "Pt 5d": 0.34, "Ga 4s": 0.048, "Ga 4p": 0.089, "As 4s": 0.03, "As 4p": 0.33}}, "structure": {"cell": {"a": 4.066, "c": 28.286}, "sites": [["Ca", "4e", 0, 0, 0.3356], ["Pt", "2a", 0, 0, 0], ["Pt", "4e", 0, 0, 0.2031], ["Pt", "4f", 0, 0.5, 0.0665], ["Pt", "4f", 0, 0.5, 0.5692], ["Ga", "2b", 0, 0, 0.5], ["As", "2c", 0, 0.5, 0.25], ["As", "4e", 0, 0, 0.1192]], "relaxed_in": "r²SCAN", "starting_structure": "a calculated one, made by putting other elements into a structure from the Materials Project or the Crystallography Open Database and relaxing it with the learned potential PET-OMat"}, "ground_state": {"method": "r²SCAN", "program": "our DFT code", "energy_above_hull_meV_per_atom": 31, "magnetic_order": "none"}, "notes_on_the_results": {"notes": ["Within 1.5 eV of the Fermi level the density of states, per eV and atom and averaged over about 0.1 eV, is highest (0.78) at −1.30 eV. Within 1.5 eV of the Fermi level it is lowest (0.28) at +0.10 eV."]}, "run_times": {"this_property": ["Our DFT code, r²SCAN single point with density of states, 2 runs (13 atoms, 9×9×9 k-mesh, 16×16×16 k-mesh for the density of states): 69 to 80 s each on 16 vCPUs (AMD EPYC).", "Of these, the runs added for the analysis of the shells (methods run: r²SCAN) used 18 vCPU-minutes.", "Of these, the runs added for the analysis of the Fermi level (methods run: r²SCAN) used 21 vCPU-minutes.", "A calculation may also rest on runs that weren't added for it."]}}